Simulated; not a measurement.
{"material": "amorphous Si₆₅Al₃₀Ca₅ oxynitride with 52% N", "family": "silicate glasses and oxynitrides", "design": {"base": "Si", "second": "Ca", "second_percent": 5, "third": "Al", "third_percent": 30, "fourth": null, "fourth_percent": 0, "nitrogen": 52}, "nominal_atomic_percent": {"Al": 12.35, "Ca": 2.06, "N": 30.59, "O": 28.24, "Si": 26.76}, "method": "One cell of this glass, which learned potentials quenched from the melt and DFT then relaxed. One cell's values scatter about the glass's. Springs kept the hot anions from pairing. So fast a quench leaves more disorder than a real glass has, and the composition may really crystallise or unmix. VASP then calculated the cells in r²SCAN+rVV10 at one k-point, without spin. A cell counts as relaxed if no force is over 0.15 eV/Å. A learned potential proposes how the ions follow a strain or a field, and directions in which it slides are pinned. That can leave one cell's modulus a fifth too high. The moduli are Voigt's averages, an upper bound. Neighbours are counted within 1.32 times the cation's usual distance to its three nearest anions, and their means are over the cations. The mean bond length averages each kind of bond's median. The formation energy is from the elements' crystals and molecules, whose runs had their own cutoff and k-meshes, with no correction. The electrons' responses are plain r²SCAN's. The spectrum is of independent electrons on a finer mesh, with the empty bands raised by HSE06's shift. Tauc's line is fitted where α is 30,000 to 200,000 per cm, and no gap is given where it ends well below the cells' lowest transitions. The index is at 633 nm, from ε∞ in a finite field, with that spectrum's dispersion.", "check_against_measurements": {"summary": "Against measurements on dense films and bulk glasses of oxides and oxynitrides, this method's mean error, and its root-mean-square error in a change, were: density 1% low and 5% (45 cases); Young's modulus 18% low and 21% (29 cases); index 1% high and 3% (34 cases); dielectric constant κ 3% low and 37% (76 cases); Tauc gap 13% low and 23% (31 cases, and 1 with no value). Over amorphous materials of all sorts, they were 1% high and 2% for 50 bond lengths, and 1% high and 13% for 53 coordination numbers. No formation energy or thermal conductivity was compared.", "properties": {"density": {"bar": "met", "least_change_taken_as_resolved": "12%"}, "Young's modulus": {"bar": "missed, with an error in a change of 21% (23% among films), against a bar of 11% and 64% for predicting no change", "least_change_taken_as_resolved": "26%"}, "refractive index": {"bar": "missed, with an error in a change of 4.1% among films, against a bar of 3.5% and 19% for predicting no change", "least_change_taken_as_resolved": "7%"}, "dielectric constant κ": {"bar": "missed, with an error in a change of 37% (45% among films), against a bar of 15% and 90% for predicting no change", "least_change_taken_as_resolved": "45%"}, "Tauc gap": {"bar": "missed, with an error in a change of 23%, against a bar of 9% and 39% for predicting no change", "least_change_taken_as_resolved": "26%"}, "mean bond length": {"bar": "missed, with an error in a change of 2.7% among films, against a bar of 2% and 22% for predicting no change", "least_change_taken_as_resolved": "4%"}, "mean coordination number": {"bar": "missed, with an error in a change of 13% (15% among films), against a bar of 10% and 69% for predicting no change", "least_change_taken_as_resolved": "17%"}}}, "atoms_in_the_cell": {"Al": 12, "Ca": 2, "N": 30, "O": 27, "Si": 26}, "density_g_per_cm3": 2.952, "youngs_modulus_gpa": 171.94, "mean_coordination": 4.25, "mean_bond_length_angstrom": 1.811, "formation_energy_ev_per_atom": -2.017, "bulk_modulus_gpa": 112.36, "shear_modulus_gpa": 69.055, "failures": [], "structure_from_the_learned_potential": {"cubic_cell_side_angstrom": 10.401, "positions_angstrom": {"Al": [[8.066, 6.173, 8.284], [6.197, 2.061, 3.792], [3.679, 5.379, 8.387], [5.786, 3.769, 7.013], [8.909, 2.831, 0.458], [4.315, 0.249, 8.825], [1.574, 7.105, 2.694], [4.321, 9.406, 5.573], [9.363, 3.861, 3.074], [3.794, 3.398, 2.344], [6.68, 7.595, 3.783], [0.784, 1.359, 2.911]], "Ca": [[4.11, 5.829, 4.644], [0.731, 4.823, 0.248]], "N": [[5.898, 8.704, 4.974], [5.893, 0.39, 9.797], [8.673, 1.061, 9.045], [9.097, 4.801, 4.664], [2.638, 2.131, 6.526], [5.643, 8.274, 0.459], [3.182, 3.31, 4.119], [0.955, 8.068, 4.162], [7.62, 0.126, 6.346], [4.809, 10.358, 7.113], [7.144, 2.898, 10.346], [2.876, 7.687, 1.407], [1.183, 7.725, 9.617], [9.466, 9.177, 0.471], [9.671, 9.097, 8.116], [3.963, 6.952, 9.221], [3.238, 1.576, 9.58], [9.465, 6.634, 9.398], [5.458, 2.283, 5.604], [6.175, 5.654, 0.332], [2.299, 0.81, 1.848], [8.241, 8.521, 3.932], [1.131, 4.411, 5.831], [0.619, 3.209, 3.091], [0.006, 1.16, 7.153], [2.214, 4.191, 8.61], [3.755, 0.463, 4.432], [4.79, 3.933, 8.997], [4.76, 9.827, 2.028], [5.21, 7.07, 2.785]], "O": [[3.298, 7.894, 5.479], [0.175, 6.845, 1.619], [1.974, 9.813, 6.376], [0.81, 0.413, 9.874], [7.45, 3.302, 3.552], [1.018, 1.088, 4.609], [9.996, 10.125, 2.968], [6.35, 4.879, 5.602], [7.396, 10.304, 1.518], [7.067, 0.616, 3.88], [1.117, 7.384, 6.927], [6.508, 2.095, 7.838], [4.843, 1.942, 2.516], [9.266, 3.511, 7.157], [9.148, 4.257, 1.407], [10.126, 3.099, 9.559], [2.064, 5.545, 3.419], [3.155, 9.565, 9.864], [9.493, 1.455, 1.473], [6.668, 7.216, 8.484], [5.111, 4.481, 2.617], [9.273, 6.083, 6.959], [9.896, 9.528, 5.6], [3.011, 3.763, 0.787], [7.024, 4.672, 8.271], [3.822, 4.696, 6.68], [7.194, 5.838, 3.215]], "Si": [[0.118, 7.552, 8.216], [8.985, 10.293, 1.668], [9.835, 4.736, 6.177], [7.022, 1.527, 9.352], [3.798, 0.582, 2.744], [6.314, 4.239, 9.745], [10.152, 7.601, 0.252], [2.323, 3.784, 6.924], [9.78, 10.126, 9.465], [2.285, 0.555, 0.127], [9.87, 8.889, 4.121], [7.239, 9.712, 4.814], [9.704, 2.318, 8.186], [9.237, 10.241, 6.888], [3.312, 3.231, 9.642], [4.469, 8.176, 1.766], [6.102, 0.94, 6.68], [5.659, 7.08, 9.715], [1.729, 8.303, 5.707], [1.632, 4.075, 4.121], [3.73, 2.018, 5.169], [5.918, 5.719, 2.027], [7.45, 4.708, 4.441], [1.389, 0.946, 6.143], [2.781, 7.904, 10.089], [5.996, 9.895, 0.807]]}}, "structure_relaxed_by_dft": {"cubic_cell_side_angstrom": 10.376, "positions_angstrom": {"Al": [[8.029, 6.16, 8.276], [6.194, 2.064, 3.768], [3.668, 5.363, 8.374], [5.761, 3.768, 6.992], [8.89, 2.833, 0.475], [4.283, 0.247, 8.787], [1.582, 7.089, 2.687], [4.313, 9.376, 5.557], [9.348, 3.878, 3.072], [3.79, 3.4, 2.345], [6.673, 7.575, 3.759], [0.755, 1.373, 2.89]], "Ca": [[4.119, 5.818, 4.654], [0.733, 4.808, 0.265]], "N": [[5.888, 8.679, 4.948], [5.848, 0.405, 9.767], [8.646, 1.044, 9.017], [9.086, 4.813, 4.676], [2.627, 2.121, 6.511], [5.637, 8.264, 0.455], [3.193, 3.318, 4.123], [0.967, 8.052, 4.15], [7.603, 0.121, 6.32], [4.794, 10.346, 7.082], [7.133, 2.893, 10.321], [2.861, 7.67, 1.396], [1.16, 7.654, 9.59], [9.422, 9.136, 0.484], [9.623, 9.043, 8.091], [3.953, 6.938, 9.19], [3.202, 1.568, 9.548], [9.406, 6.585, 9.409], [5.454, 2.283, 5.582], [6.176, 5.656, 0.321], [2.278, 0.804, 1.843], [8.232, 8.497, 3.905], [1.149, 4.42, 5.82], [0.629, 3.23, 3.072], [10.374, 1.149, 7.135], [2.206, 4.178, 8.594], [3.74, 0.457, 4.424], [4.771, 3.915, 8.997], [4.738, 9.805, 2.021], [5.194, 7.044, 2.776]], "O": [[3.299, 7.862, 5.462], [0.167, 6.82, 1.641], [1.973, 9.787, 6.358], [0.791, 0.382, 9.848], [7.455, 3.301, 3.551], [1.007, 1.1, 4.587], [9.983, 10.104, 2.96], [6.333, 4.88, 5.594], [7.371, 10.325, 1.486], [7.066, 0.619, 3.861], [1.134, 7.353, 6.921], [6.499, 2.096, 7.814], [4.826, 1.934, 2.512], [9.275, 3.536, 7.168], [9.117, 4.267, 1.408], [10.112, 3.074, 9.554], [2.095, 5.544, 3.413], [3.133, 9.533, 9.826], [9.482, 1.46, 1.487], [6.644, 7.219, 8.438], [5.134, 4.451, 2.593], [9.294, 6.118, 6.977], [9.885, 9.5, 5.586], [2.993, 3.753, 0.798], [6.995, 4.667, 8.241], [3.839, 4.669, 6.673], [7.194, 5.833, 3.207]], "Si": [[0.071, 7.474, 8.18], [8.957, 10.268, 1.671], [9.842, 4.75, 6.175], [6.999, 1.522, 9.333], [3.775, 0.578, 2.739], [6.297, 4.229, 9.728], [10.109, 7.558, 0.264], [2.321, 3.767, 6.914], [9.738, 10.07, 9.443], [2.264, 0.541, 0.124], [9.86, 8.868, 4.106], [7.232, 9.683, 4.788], [9.683, 2.305, 8.173], [9.21, 10.202, 6.871], [3.293, 3.218, 9.628], [4.457, 8.152, 1.757], [6.093, 0.943, 6.656], [5.644, 7.079, 9.68], [1.726, 8.273, 5.7], [1.644, 4.079, 4.11], [3.725, 2.01, 5.16], [5.919, 5.706, 2.015], [7.444, 4.709, 4.442], [1.378, 0.941, 6.122], [2.756, 7.873, 10.053], [5.966, 9.888, 0.8]]}}, "run_times": ["melt and quench on the learned potential PET-MAD-S 1.6 (with VASP's single points, to correct its pressure), 6 runs (97 to 102 atoms): 4,993 to 6,360 s each on 4 vCPUs (Intel Xeon).", "r²SCAN+rVV10 relaxation in VASP, 6 runs (97 to 102 atoms): 208 to 379 s each on 16 vCPUs (AMD EPYC, Intel Xeon).", "r²SCAN response to a field in VASP, 4 runs (97 to 102 atoms): 486 to 1,050 s each on 16 vCPUs (AMD EPYC, Intel Xeon).", "r²SCAN+rVV10 force constants in VASP, 4 runs (97 to 102 atoms): 422 to 599 s each on 16 vCPUs (AMD EPYC).", "r²SCAN+rVV10 elastic constants in VASP, 6 runs (97 to 102 atoms): 570 to 903 s each on 16 vCPUs (AMD EPYC, Intel Xeon).", "HSE06 levels in VASP, 4 runs (97 to 102 atoms): 101 to 252 s each on 16 vCPUs (AMD EPYC, Intel Xeon).", "r²SCAN optical spectrum in VASP, 4 runs (97 to 102 atoms): 428 to 534 s each on 16 vCPUs (AMD EPYC, Intel Xeon)."]}